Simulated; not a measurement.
{"formula": "CdRuF6", "space_group": "R-3", "property": "a calculation that gave no result", "of": {"calculation": "magnetocrystalline anisotropy", "settings": {"functional": "r2SCAN", "self-consistent": false}}, "method": {"name": "magnetocrystalline anisotropy, for the crystal as relaxed in r²SCAN", "program": "dft"}, "notes": ["The remaining notes are on the crystal's structure and ground state.", "r²SCAN can choose the wrong magnetic order, or give one to a crystal that really has none."], "caution": "The crystal's structure or ground state is in some doubt; see the notes after the results.", "structure": {"cell": {"a": 5.136, "c": 14.68}, "sites": [["Cd", "3a", 0, 0, 0], ["Ru", "3b", 0, 0, 0.5], ["F", "18f", -0.0024, 0.3009, 0.5776]], "relaxed_in": "r²SCAN", "starting_structure": "a calculated one, made by putting other elements into a structure from the Materials Project or the Crystallography Open Database and relaxing it with the learned potential PET-OMat"}, "ground_state": {"method": "r²SCAN", "program": "dft", "energy_above_hull_meV_per_atom": 0, "magnetic_order": "ferromagnetic", "kind_of_order_is_decided_in_this_method": false}, "notes_on_the_results": {"notes": ["The anisotropy is not settled, since second variation couldn't be solved, and self-consistent runs alone aren't made for an order of so low a symmetry. The finest k-mesh has 180 points, with a smearing of 0.05 eV.", "The remaining notes are on the crystal's structure and ground state.", "The magnetic order is undecided, since the lowest states are too close to rank with confidence.", "A distortion to a lower symmetry strains the crystal by up to 1.1% and shifts atoms by up to 0.03 Å, which is averaged out in the structure that is given.", "Without a U, the gap in r²SCAN of a compound with moments on an open d shell can be several times too narrow.", "The ground state leaves out spin–orbit coupling, which is strong on Ru, and can change or remove the moments, and with them the order and any gap."]}, "run_times": {"this_calculation": ["r²SCAN single point with force-theorem magnetic anisotropy, stopped by an error (8 atoms, 180 k-points, spin-polarised): 45 s on 16 vCPUs (Intel Xeon).", "r²SCAN single point (8 atoms, 180 k-points, spin-polarised): 17 s on 16 vCPUs (Intel Xeon).", "pymatgen, Ewald sums of magnetic dipoles: 1 s on 4 vCPUs (AMD EPYC).", "Together these used 17 vCPU-minutes."]}}